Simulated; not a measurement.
{"formula": "AlVO4", "space_group": "P-1", "property": "surface energy and band edges", "of": {"face": "(0 1 -1)", "termination": "O, with 2 O at 0.11 Å beneath it as cut"}, "method": {"name": "r²SCAN on a slab, with HSE06 for the band edges that are marked so", "program": "dft", "known_error": "In our tests on ten faces, ionisation energies were on average 0.4 eV off in HSE06 and 0.8 in r²SCAN, and up to 1.1 and 1.7 too low (MgO), and seven faces' affinities 0.3 and 0.4 eV off on average, and up to 0.9 and 1.2; the surface energy is untested."}, "notes": ["The band edges are the crystal's own, and leave out the face's states in the gap.", "The cut breaks 8.8 Al–O (1.85 to 1.99 Å) bonds per nm², for the two new faces together.", "The slab is bare and stoichiometric. A learned potential (PET-OMat) chose its cut and starting positions, from which r²SCAN relaxed it, with its middle held. A reconstruction may have been missed.", "The remaining notes are on the crystal's structure and ground state.", "In our tests on thirteen oxides of pentavalent V, the gap in r²SCAN was from 13% narrower than the measured one to 30% wider, and more often wider."], "values": {"surface_energy_J_per_m2": 0.61, "ionisation_energy_eV": 7.75, "electron_affinity_eV": 4.26, "ionisation_energy_hse06_eV": 8.52, "electron_affinity_hse06_eV": 3.81, "gap_at_face_eV": 2.94, "filled_surface_states_above_valence_top_eV": 0.55, "tensile_surface_stress_averaged_over_directions_N_per_m": 2.3, "outer_atoms_move_out_from_slab_middle_A": {"O": -0.01}}, "structure": {"cell": {"a": 6.523, "b": 7.744, "c": 9.12, "alpha": 96.21, "beta": 107.21, "gamma": 101.43}, "sites": [["Al", "2i", 0.0372, 0.1926, 0.4924], ["Al", "2i", 0.2509, 0.8003, 0.0918], ["Al", "2i", 0.4609, 0.383, 0.7101], ["V", "2i", 0.0029, 0.4963, 0.7552], ["V", "2i", 0.196, 0.1002, 0.8438], ["V", "2i", 0.4831, 0.1997, 0.3751], ["O", "2i", 0.0426, 0.2007, 0.9255], ["O", "2i", 0.0492, 0.0233, 0.6427], ["O", "2i", 0.0492, 0.349, 0.3522], ["O", "2i", 0.1553, 0.3684, 0.6741], ["O", "2i", 0.1594, 0.5976, 0.9319], ["O", "2i", 0.2486, 0.6353, 0.2365], ["O", "2i", 0.2529, 0.7972, 0.5326], ["O", "2i", 0.2577, 0.935, 0.9342], ["O", "2i", 0.3546, 0.2267, 0.5239], ["O", "2i", 0.3582, 0.0093, 0.246], ["O", "2i", 0.4562, 0.2427, 0.8612], ["O", "2i", 0.4778, 0.3818, 0.2852]], "relaxed_in": "r²SCAN", "starting_structure": "a calculated one from the Materials Project", "slab": {"atoms": 108, "thickness_A": 18.6, "surface_cell": {"a": 6.52, "b": 10.73, "gamma": 102.3}}}, "ground_state": {"method": "r²SCAN", "program": "dft", "energy_above_hull_meV_per_atom": 0, "magnetic_order": "none"}, "run_times": {"this_property": ["The learned potential PET-OMat, first guess at the structure, which DFT may not use (36 atoms): 16 s on 4 vCPUs (AMD EPYC).", "The learned potential PET-OMat, screening and relaxations of candidate slabs, 4 runs: from 2.2 min (at most 128 atoms, 1 face) to 16 min (at most 128 atoms, 14 faces) on 16 vCPUs (AMD EPYC), summing to 27 min.", "r²SCAN relaxation in a fixed cell, 6 runs (cell with vacuum): from 22 s (72 atoms, 9 k-points, 5 steps) to 66 s (108 atoms, 6 k-points, 7 steps) on 16 vCPUs (AMD EPYC), summing to 3.9 min.", "r²SCAN single point, 13 runs: from 9 s (36 atoms, 32 k-points) to 78 s (108 atoms, 12 k-points, cell with vacuum) on 16 vCPUs, summing to 6.4 min.", "r²SCAN single point with band energies, 4 runs: from 5 s (36 atoms, 18 k-points, bands at 1 k-point) to 2.0 min (108 atoms, 12 k-points, bands at 17 k-points, cell with vacuum) on 16 vCPUs (AMD EPYC), summing to 4.4 min.", "r²SCAN single point with band energies (36 atoms, 12 k-points, bands at 1 k-point): 12 s on 4 vCPUs (AMD EPYC).", "HSE06 single point with band energies (36 atoms, 12 k-points, bands at 4 k-points): 38 s on 16 vCPUs (Intel Xeon).", "HSE06 single point, 3 runs (72 atoms, 4 k-points, cell with vacuum): 14 to 44 min each on 16 vCPUs (AMD EPYC), summing to 78 min.", "Together these used 32 vCPU-hours.", "These runs were for 3 cuts of its faces together."]}}